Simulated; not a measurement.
{"formula": "In4AsP3", "space_group": "P-43m", "property": "barrier to an ion's migration", "of": {"ion": "P", "charge": -3, "mechanism": "vacancy", "path": "the easiest"}, "method": {"name": "r²SCAN+rVV10 in a supercell, on paths from nudged elastic bands in the learned potential PET-MAD", "program": "The DFT code, with UPET 0.3.1 and ASE 3.30 for the paths", "known_error": "Ions with a charge of over 2, whose supercells err more, weren't tested against measurements, but plain r²SCAN missed 15 measured barriers of other vacancies by 0.12 eV on average."}, "caution": "Some of these results are doubtful; see the notes after them.", "values": {"barrier_eV": null}, "structure": {"cell": {"a": 5.934}, "sites": [["In", "4e", 0.2539, 0.2539, 0.2539], ["As", "1a", 0, 0, 0], ["P", "3c", 0, 0.5, 0.5]], "relaxed_in": "r²SCAN+rVV10", "starting_structure": "an ordered model of a disordered alloy, made by putting other elements into a structure from the Materials Project or the Crystallography Open Database and relaxing it with the learned potential PET-OMat"}, "ground_state": {"method": "r²SCAN+rVV10", "program": "dft", "energy_above_hull_meV_per_atom": 4, "magnetic_order": "none"}, "notes_on_the_results": {"notes": ["No barrier is given, since with the charge of P as a simple ion, the vacancy's supercell has no gap left, so either that isn't its charge or the supercell is too small.", "The search ran in the learned potential PET-MAD, in a supercell of 64 atoms that repeats every 11.9 Å, with the crystal's lattice held. The vacancy is made by removing P³⁻, against a uniform background charge. A real vacancy may take a lower charge than that.", "Energies are counted from the vacancy's lowest form, and the potential's values, in the same supercell, are in brackets. Those come from structures that the potential relaxed and DFT didn't. The hop calculated in r²SCAN+rVV10 is one of 4.20 Å along ⟨110⟩, with its saddle at 1.03 eV (2.13).", "The potential's own energies, on structures that it relaxed and DFT didn't, give 2.13 eV in this supercell. Taken as they stand, DFT's give a path in all three directions at 1.03 eV. That figure fails a check, so it may be far off, and doesn't count as a value.", "In the supercell the potential has 2.13 eV for the saddle that limits its own easiest path, and on the same structures, with no atom moved, a second potential, PET-OMat, has 1.64 eV.", "The remaining notes are on the crystal's structure and ground state.", "At its size, the gap in r²SCAN+rVV10 is typically 20 to 40% too narrow, by our tests, and can be under half the real one."]}, "run_times": {"this_property": ["The learned potential PET-MAD, relaxations and nudged elastic bands for a vacancy's hops (63 atoms, at least 1 path, minima and saddles relaxed again with 255 atoms): 90 s on 16 vCPUs (AMD EPYC).", "The learned potential PET-MAD, finite-difference Hessian to precondition DFT's steps, 2 runs (63 atoms): 36 to 37 s each on 4 vCPUs (Intel Xeon).", "r²SCAN+rVV10 single point, 3 runs (63 atoms, 4 k-points, charged cell): 41 to 46 s each on 4 vCPUs (AMD EPYC), summing to 2.1 min.", "r²SCAN+rVV10 single point, 9 runs (63 atoms, 4 k-points, charged cell): 13 to 19 s each on 16 vCPUs (AMD EPYC), summing to 2.5 min.", "Together these used 77 vCPU-minutes."]}}